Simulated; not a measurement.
{"formula": "AgMgNiF6", "space_group": "C2/c", "property": "a calculation that gave no result", "of": {"calculation": "the electrons' response", "settings": {"functional": "hse06"}}, "method": {"name": "the electrons' response in HSE06, for the crystal as relaxed in r²SCAN+U (U = 2.4 eV on Ni)", "program": "dft"}, "notes": ["The remaining notes are on the crystal's structure and ground state.", "r²SCAN+U can choose the wrong magnetic order, or give one to a crystal that really has none."], "caution": "The crystal's structure or ground state is in some doubt; see the notes after the results.", "structure": {"cell": {"a": 5.15, "b": 9.064, "c": 9.491, "beta": 92.06}, "sites": [["Ag", "4a", 0, 0, 0], ["Mg", "4e", 0, 0.3154, 0.25], ["Ni", "4e", 0, 0.6491, 0.25], ["F", "8f", 0.1566, 0.4826, 0.3625], ["F", "8f", 0.1797, 0.1557, 0.366], ["F", "8f", 0.1903, 0.1999, 0.8585]], "relaxed_in": "r²SCAN+U (U = 2.4 eV on Ni)", "starting_structure": "a calculated one from the Alexandria database"}, "ground_state": {"method": "r²SCAN+U", "program": "dft", "energy_above_hull_meV_per_atom": 45, "magnetic_order": "ferrimagnetic", "kind_of_order_is_decided_in_this_method": false}, "notes_on_the_results": {"notes": ["It was stopped before it finished.", "The remaining notes are on the crystal's structure and ground state.", "The crystal's relaxation began in space group P-31c with 18 atoms in the primitive cell, and didn't keep that symmetry.", "The magnetic order is undecided, since the lowest states are too close to rank with confidence.", "The gap depends on the order: in r²SCAN+U and on the same k-points, another state, with opposed spins and no net moment, has a gap that is 0.16 eV wider.", "The crystal has moments on Ag, which has no U, and in our tests on such compounds the gap in r²SCAN+U was typically a third of HSE06's."]}, "run_times": {"this_calculation": ["HSE06 single point (18 atoms, 40 k-points, spin-polarised): 75 s on 16 vCPUs (AMD EPYC).", "HSE06 DFPT permittivity and Born charges with their ground state, unfinished (18 atoms, 40 k-points, spin-polarised): 10 h on 32 vCPUs (Intel Xeon).", "Together these used 320 vCPU-hours."]}}